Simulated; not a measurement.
{"series": "XPS lines: O in place of N, in a stack of orthorhombic Hf₀.₅Zr₀.₅O₂ between TiN(111) electrodes, by its depth", "what_changes": "its depth. The atom with the hole differs too, as each member says", "about": "These values are gathered from the members' own records, and the series may have further members that aren't given here. A pair of members is compared in the methods that have both. The methods disagree on it if two put it in opposite orders, each by more than any stated margin, and it's otherwise too close to tell if one is within that margin. Signs are counted likewise. A percentage is null where the mean size is within the margin. Agreement between methods doesn't show that they're right.", "quantities": [{"quantity": "the change that the defect makes in an atom's N 1s binding energy, in eV", "methods_and_checks": ["XPS binding energies by ΔSCF in VASP 6.6.1, with plane waves to 420 eV and PAW potentials, in the meta-GGA r²SCAN, the meta-GGA LAK and the GGA PBEsol, each self-consistent. A binding energy is the total energy with one core electron taken from one atom, less the ground state's, with the atoms held. The valence electrons relax about the hole. The hole is spherical and has no spin, and the other core electrons are frozen, so there are no multiplets, spin–orbit splittings, satellites or widths. The structures were relaxed beforehand in our DFT code's r²SCAN. The runs have the one k-point (¼, ¼, 0), 0.2 eV of Gaussian smearing and no spin. The electron goes to the Fermi level, so the cell stays neutral. The hole's periodic images are removed by this study's own model of a Gaussian charge between grounded plates, with the oxide's calculated optical permittivity. The metal's electrons screen the hole, partly on its own atom, whose gain is counted in the bands within about 1 eV of the Fermi level. Holes are made only in the metal and within about 5.5 Å of it, since in so small a cell a further one and its images can pull the oxide's conduction band down to the Fermi level. The defect has the lowest form that a search found near its site, from starts that were built by rule or proposed by learned potentials. It's named as it was built, and its bonds show what it became. Only a few of the added and near atoms have a hole. Most near ones were picked for a bond to an added atom or for the largest change of their potential in our DFT code, so they aren't typical. The Fermi level sets its charge. Its own images are removed by that model too, with the static permittivity and a charge that is fitted to the far atoms' levels. Each binding energy is calculated as a difference from the same line in a gas, and put on an absolute scale by the measured N 1s at 405.56 eV in NH₃ (as given in Huang, J. Chem. Theory Comput., 20, 7990, 2024). A shift uses no measured value. Against measurements, this study's HSE06 values (r²SCAN's at metals) were off on average by 0.32 eV (28.4%) in 55 shifts of atoms at interfaces or defects (with the right sign in 50 of the 51 of 0.3 eV or more), 0.33 eV (12.1%) in 16 shifts between layers (with the right sign in 16 of the 16 of 0.3 eV or more) and 0.42 eV (42% of a typical shift of 1 eV) in 38 lines counted from another element's or from a metal's Fermi level. Our marks are 25% with nine right signs in ten for each of the first two groups, and 0.5 eV for the third. By those, the first misses. Without GeO₂'s values, whose miss led us to change Ge's PAW file, the first group was 0.29 eV (26.6%) off, and the first misses. 49 more measured values have no calculated one. A measured peak's assignment to a bonding is itself often inferred, and some were measured on another shell, as Ga's and Ge's 3d. As a test of the frozen core, HSE06's shifts between gas molecules were set against all-electron ΔSCF in PySCF: N 1s was, on average over 5 shifts, 0.07 eV (2%) off. Each value is one atom's, in one small model, and atoms of one bonding differ by a few tenths of an eV in a glass. The core is frozen but for the hole."], "members": [{"member": "O in place of N (built at N65), 3.5 Å into the electrode from the electrode's outer plane at interface 1: N61, 3.0 Å from the defect's centre, with bonds to six Ti", "r²SCAN": 0.05, "LAK": 0.05, "PBEsol": 0.05}, {"member": "O in place of N (built at N116), 1.2 Å into the electrode from the electrode's outer plane at interface 1: N113, 3.0 Å from the defect's centre, with bonds to six Ti", "r²SCAN": 0.14, "LAK": 0.15, "PBEsol": 0.13}], "agreement": {"margin": 0.1, "all methods": {"on_each_member's_sign": {"agree": 1, "disagree": 0, "too_close_to_tell": 1}, "on_each_pair's_order": {"agree": 0, "disagree": 0, "too_close_to_tell": 1}}, "LAK against r²SCAN": {"on_each_member's_sign": {"agree": 1, "disagree": 0, "too_close_to_tell": 1}, "on_each_pair's_order": {"agree": 0, "disagree": 0, "too_close_to_tell": 1}, "mean_difference": 0.005, "mean_absolute_difference_as_percent_of_the_mean_size": null, "mean_absolute_difference_in_changes_between_members_as_percent_of_their_mean_size": null}, "PBEsol against r²SCAN": {"on_each_member's_sign": {"agree": 1, "disagree": 0, "too_close_to_tell": 1}, "on_each_pair's_order": {"agree": 0, "disagree": 0, "too_close_to_tell": 1}, "mean_difference": -0.005, "mean_absolute_difference_as_percent_of_the_mean_size": null, "mean_absolute_difference_in_changes_between_members_as_percent_of_their_mean_size": null}}}, {"quantity": "the added atom's O 1s binding energy from the Fermi level, in eV", "methods_and_checks": ["XPS binding energies by ΔSCF in VASP 6.6.1, with plane waves to 420 eV and PAW potentials, in the meta-GGA r²SCAN, the meta-GGA LAK and the GGA PBEsol, each self-consistent. A binding energy is the total energy with one core electron taken from one atom, less the ground state's, with the atoms held. The valence electrons relax about the hole. The hole is spherical and has no spin, and the other core electrons are frozen, so there are no multiplets, spin–orbit splittings, satellites or widths. The structures were relaxed beforehand in our DFT code's r²SCAN. The runs have the one k-point (¼, ¼, 0), 0.2 eV of Gaussian smearing and no spin. The electron goes to the Fermi level, so the cell stays neutral. The hole's periodic images are removed by this study's own model of a Gaussian charge between grounded plates, with the oxide's calculated optical permittivity. The metal's electrons screen the hole, partly on its own atom, whose gain is counted in the bands within about 1 eV of the Fermi level. Holes are made only in the metal and within about 5.5 Å of it, since in so small a cell a further one and its images can pull the oxide's conduction band down to the Fermi level. The defect has the lowest form that a search found near its site, from starts that were built by rule or proposed by learned potentials. It's named as it was built, and its bonds show what it became. Only a few of the added and near atoms have a hole. Most near ones were picked for a bond to an added atom or for the largest change of their potential in our DFT code, so they aren't typical. The Fermi level sets its charge. Its own images are removed by that model too, with the static permittivity and a charge that is fitted to the far atoms' levels. Each binding energy is calculated as a difference from the same line in a gas, and put on an absolute scale by the measured O 1s at 539.9 eV in H₂O (as given in Huang, J. Chem. Theory Comput., 20, 7990, 2024). A shift uses no measured value. Against measurements, this study's HSE06 values (r²SCAN's at metals) were off on average by 0.32 eV (28.4%) in 55 shifts of atoms at interfaces or defects (with the right sign in 50 of the 51 of 0.3 eV or more), 0.33 eV (12.1%) in 16 shifts between layers (with the right sign in 16 of the 16 of 0.3 eV or more) and 0.42 eV (42% of a typical shift of 1 eV) in 38 lines counted from another element's or from a metal's Fermi level. Our marks are 25% with nine right signs in ten for each of the first two groups, and 0.5 eV for the third. By those, the first misses. Without GeO₂'s values, whose miss led us to change Ge's PAW file, the first group was 0.29 eV (26.6%) off, and the first misses. 49 more measured values have no calculated one. A measured peak's assignment to a bonding is itself often inferred, and some were measured on another shell, as Ga's and Ge's 3d. Of the shifts in the first two groups, O's 12 were 0.50 eV (32.1%) off. As a test of the frozen core, HSE06's shifts between gas molecules were set against all-electron ΔSCF in PySCF: O 1s was, on average over 15 shifts, 0.02 eV (1%) off. Each value is one atom's, in one small model, and atoms of one bonding differ by a few tenths of an eV in a glass. The core is frozen but for the hole."], "members": [{"member": "O in place of N (built at N65), 3.5 Å into the electrode from the electrode's outer plane at interface 1: O357, added, with bonds to six Ti", "r²SCAN": 531.3, "LAK": 531.3, "PBEsol": 531.37}, {"member": "O in place of N (built at N116), 1.2 Å into the electrode from the electrode's outer plane at interface 1: O357, added, with bonds to six Ti", "r²SCAN": 531.8, "LAK": 531.76, "PBEsol": 531.87}], "agreement": {"margin": 0.1, "all methods": {"on_each_member's_sign": {"agree": 2, "disagree": 0}, "on_each_pair's_order": {"agree": 1, "disagree": 0}}, "LAK against r²SCAN": {"on_each_member's_sign": {"agree": 2, "disagree": 0}, "on_each_pair's_order": {"agree": 1, "disagree": 0}, "mean_difference": -0.02, "mean_absolute_difference_as_percent_of_the_mean_size": 0.0, "mean_absolute_difference_in_changes_between_members_as_percent_of_their_mean_size": 8.0}, "PBEsol against r²SCAN": {"on_each_member's_sign": {"agree": 2, "disagree": 0}, "on_each_pair's_order": {"agree": 1, "disagree": 0}, "mean_difference": 0.07, "mean_absolute_difference_as_percent_of_the_mean_size": 0.0, "mean_absolute_difference_in_changes_between_members_as_percent_of_their_mean_size": 0.0}}}, {"quantity": "the change that the defect makes in an atom's Ti 2p binding energy, in eV", "methods_and_checks": ["XPS binding energies by ΔSCF in VASP 6.6.1, with plane waves to 420 eV and PAW potentials, in the meta-GGA r²SCAN, the meta-GGA LAK and the GGA PBEsol, each self-consistent. A binding energy is the total energy with one core electron taken from one atom, less the ground state's, with the atoms held. The valence electrons relax about the hole. The hole is spherical and has no spin, and the other core electrons are frozen, so there are no multiplets, spin–orbit splittings, satellites or widths. The structures were relaxed beforehand in our DFT code's r²SCAN. The runs have the one k-point (¼, ¼, 0), 0.2 eV of Gaussian smearing and no spin. The electron goes to the Fermi level, so the cell stays neutral. The hole's periodic images are removed by this study's own model of a Gaussian charge between grounded plates, with the oxide's calculated optical permittivity. The metal's electrons screen the hole, partly on its own atom, whose gain is counted in the bands within about 1 eV of the Fermi level. Holes are made only in the metal and within about 5.5 Å of it, since in so small a cell a further one and its images can pull the oxide's conduction band down to the Fermi level. The defect has the lowest form that a search found near its site, from starts that were built by rule or proposed by learned potentials. It's named as it was built, and its bonds show what it became. Only a few of the added and near atoms have a hole. Most near ones were picked for a bond to an added atom or for the largest change of their potential in our DFT code, so they aren't typical. The Fermi level sets its charge. Its own images are removed by that model too, with the static permittivity and a charge that is fitted to the far atoms' levels. Each binding energy is calculated as a difference from the same line in a gas, and put on an absolute scale by the measured Ti 2p₃/₂ at 465.4 eV in TiCl₄ (as given in Kahk, Faraday Discuss., 236, 364, 2022). A shift uses no measured value. Against measurements, this study's HSE06 values (r²SCAN's at metals) were off on average by 0.32 eV (28.4%) in 55 shifts of atoms at interfaces or defects (with the right sign in 50 of the 51 of 0.3 eV or more), 0.33 eV (12.1%) in 16 shifts between layers (with the right sign in 16 of the 16 of 0.3 eV or more) and 0.42 eV (42% of a typical shift of 1 eV) in 38 lines counted from another element's or from a metal's Fermi level. Our marks are 25% with nine right signs in ten for each of the first two groups, and 0.5 eV for the third. By those, the first misses. Without GeO₂'s values, whose miss led us to change Ge's PAW file, the first group was 0.29 eV (26.6%) off, and the first misses. 49 more measured values have no calculated one. A measured peak's assignment to a bonding is itself often inferred, and some were measured on another shell, as Ga's and Ge's 3d. As a test of the frozen core, HSE06's shifts between gas molecules were set against all-electron ΔSCF in PySCF: Ti 2p was, in one shift, 0.29 eV (7%) too large. Each value is one atom's, in one small model, and atoms of one bonding differ by a few tenths of an eV in a glass. The core is frozen but for the hole."], "members": [{"member": "O in place of N (built at N65), 3.5 Å into the electrode from the electrode's outer plane at interface 1: Ti45, bonded to the added O, with bonds to five N and one O", "r²SCAN": -0.08, "LAK": -0.1, "PBEsol": -0.07}, {"member": "O in place of N (built at N116), 1.2 Å into the electrode from the electrode's outer plane at interface 1: Ti98, bonded to the added O, with bonds to five N and one O", "r²SCAN": 0.04, "LAK": 0.03, "PBEsol": 0.05}], "agreement": {"margin": 0.1, "all methods": {"on_each_member's_sign": {"agree": 0, "disagree": 0, "too_close_to_tell": 2}, "on_each_pair's_order": {"agree": 1, "disagree": 0}}, "LAK against r²SCAN": {"on_each_member's_sign": {"agree": 0, "disagree": 0, "too_close_to_tell": 2}, "on_each_pair's_order": {"agree": 1, "disagree": 0}, "mean_difference": -0.015, "mean_absolute_difference_as_percent_of_the_mean_size": null, "mean_absolute_difference_in_changes_between_members_as_percent_of_their_mean_size": 8.3}, "PBEsol against r²SCAN": {"on_each_member's_sign": {"agree": 0, "disagree": 0, "too_close_to_tell": 2}, "on_each_pair's_order": {"agree": 1, "disagree": 0}, "mean_difference": 0.01, "mean_absolute_difference_as_percent_of_the_mean_size": null, "mean_absolute_difference_in_changes_between_members_as_percent_of_their_mean_size": 0.0}}}]}